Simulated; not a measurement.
{"formula": "MgZnSe2", "space_group": "Pna2_1", "property": "band gap", "method": {"name": "HSE06, without phonons or spin–orbit coupling, but for the values that name the coupling", "program": "dft", "known_error": "In our tests on 150 semiconductors to which it gave 1 to 4 eV, HSE06 missed the measured gap by 0.3 eV on average, and was up to about 1 eV too narrow in ionic ones."}, "notes": ["The change that spin–orbit coupling makes to the gap is from HSE06 made self-consistent with it.", "In our tests on 16 gaps under 4 eV, HSE06 with the coupling was 0.2 eV narrower than measured on average, and it can be 1 eV narrower in an ionic crystal."], "structure": {"cell": {"a": 7.081, "b": 8.201, "c": 6.677}, "sites": [["Mg", "4a", 0.0867, 0.1235, 0], ["Zn", "4a", 0.0802, 0.6258, 0.0021], ["Se", "4a", 0.0743, 0.6182, 0.3691], ["Se", "4a", 0.0912, 0.1324, 0.3847]], "relaxed_in": "r²SCAN+rVV10", "starting_structure": "a calculated one from the Alexandria database"}, "values": {"band_gap_eV": 3.13, "gap_type": "direct", "valence_top_at": "Γ", "conduction_bottom_at": "Γ", "least_direct_gap_eV": 3.13, "band_gap_with_spin_orbit_eV": 2.99, "least_direct_gap_with_spin_orbit_eV": 2.99}, "ground_state": {"method": "r²SCAN+rVV10", "program": "dft", "energy_above_hull_meV_per_atom": 24, "band_gap_eV": 2.65, "magnetic_order": "none"}, "run_times": {"this_property": ["HSE06 single point with band energies, 2 runs (16 atoms, bands at 2 k-points): 23 s (12 k-points) and 43 s (36 k-points) on 16 vCPUs (AMD EPYC).", "r²SCAN+SOC single point with band energies (16 atoms, 3×3×3 k-mesh, with a search for the band edges over many further k-points): 24 s on 16 vCPUs (AMD EPYC).", "HSE06+SOC single point (16 atoms, 12 k-points): 1.7 min on 16 vCPUs (AMD EPYC).", "r²SCAN single point, 2 runs (16 atoms): 19 s (36 k-points) and 34 s (96 k-points) on 4 vCPUs (AMD EPYC).", "r²SCAN single point with band energies (16 atoms, 36 k-points, bands at 72 k-points): 19 s on 16 vCPUs (AMD EPYC).", "r²SCAN single point with band energies (16 atoms, 36 k-points, bands at 5 k-points): 22 s on 4 vCPUs (AMD EPYC).", "Together these used 62 vCPU-minutes."]}}